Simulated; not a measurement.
{"formula": "Sr3Pt8In", "space_group": "R3m", "property": "electric field gradients and quadrupole couplings", "method": {"name": "r²SCAN", "program": "dft", "known_error": "These runs use's own PAW data, which differ from the ground state's."}, "notes": ["The gradients are for atoms at rest. Vzz is the tensor's principal value of largest size. A coupling is the size of eQVzz/h, for the isotope's tabulated quadrupole moment Q (Stone, IAEA, INDC(NDS)-0833, 2021). A site's number counts its element's sites in the structure's order.", "Spin–orbit coupling is left out, which can move the gradients at and beside Pt and In. In our tests it moved some heavy elements' by next to nothing, and Bi's in Bi₂Se₃ by over half."], "caution": "Some of these results are doubtful; see the notes after them.", "values": {"sites": {"Sr1": {"Vzz_1e21_V_per_m2": 1.87, "asymmetry": 0.0, "isotope": "87Sr", "quadrupole_coupling_size_MHz": 13.8, "highest_NQR_line_MHz": 2.3}, "Sr2": {"Vzz_1e21_V_per_m2": -0.32, "asymmetry": 0.0, "isotope": "87Sr", "quadrupole_coupling_size_MHz": 2.37, "highest_NQR_line_MHz": 0.395}, "Sr3": {"Vzz_1e21_V_per_m2": -1.46, "asymmetry": 0.0, "isotope": "87Sr", "quadrupole_coupling_size_MHz": 10.7, "highest_NQR_line_MHz": 1.79}, "Pt1": {"Vzz_1e21_V_per_m2": -21.5, "asymmetry": 0.0, "Vzz_axis": "along c"}, "Pt2": {"Vzz_1e21_V_per_m2": -31.9, "asymmetry": 0.0, "Vzz_axis": "along c"}, "Pt3": {"Vzz_1e21_V_per_m2": -27.3, "asymmetry": 0.27, "Vzz_axis": "at 35° to its shortest bond (to Pt)"}, "Pt4": {"Vzz_1e21_V_per_m2": -26.5, "asymmetry": 0.28, "Vzz_axis": "at 36° to its shortest bond (to Pt)"}, "In": {"Vzz_1e21_V_per_m2": -0.55, "asymmetry": 0.0, "isotope": "115In", "quadrupole_coupling_size_MHz": 10.2, "highest_NQR_line_MHz": 1.71}}}, "structure": {"cell": {"a": 5.486, "c": 26.803}, "sites": [["Sr", "3a", 0, 0, 0], ["Sr", "3a", 0, 0, 0.1272], ["Sr", "3a", 0, 0, 0.5049], ["Pt", "3a", 0, 0, 0.314], ["Pt", "3a", 0, 0, 0.8145], ["Pt", "9b", 0.1661, 0.8339, 0.899], ["Pt", "9b", 0.1682, 0.8318, 0.3966], ["In", "3a", 0, 0, 0.6284]], "relaxed_in": "r²SCAN", "starting_structure": "a calculated one from the Alexandria database"}, "ground_state": {"method": "r²SCAN", "program": "dft", "energy_above_hull_meV_per_atom": 13, "magnetic_order": "none"}, "notes_on_the_results": {"notes": ["By Löwdin's projections in the DFT code, Pt2's d orbitals hold 9.04 electrons, and dxy + dx²−y² − (dxz + dyz)/2 − dz² is +0.17, with z along the axis of Vzz; Pt3's d orbitals hold 9.02 electrons, and dxy + dx²−y² − (dxz + dyz)/2 − dz² is +0.16, with z along the axis of Vzz; Pt4's d orbitals hold 9.02 electrons, and dxy + dx²−y² − (dxz + dyz)/2 − dz² is +0.18, with z along the axis of Vzz. These counts move charge from anions to cations, so they compare only between sites with like neighbours, and to about 0.03 electron. A positive imbalance makes Vzz more positive, but uneven p orbitals, which aren't counted, often outweigh it.", "The gradient at Pt1, Pt2, Pt3 and Pt4 is what is left of large parts that cancel.", "At Sr1, Sr2, Sr3 and In, a coarser mesh of k-points may change the gradient by up to a quarter, or by 0.04 × 10²¹ V/m² where it is small.", "We haven't compared a gradient at Pt1, Pt2, Pt3 and Pt4 with measurement, so the known error doesn't cover it."]}, "run_times": {"this_property": ["r²SCAN single point with electric field gradients (12 atoms, 864 k-points): 99 s on 4 vCPUs (Intel Xeon).", "r²SCAN single point with electric field gradients on a coarser k-mesh as a check (12 atoms, 500 k-points): 39 s on 4 vCPUs (Intel Xeon).", "r²SCAN single point (12 atoms, 500 k-points): 69 s on 4 vCPUs (AMD EPYC).", "Together these used 14 vCPU-minutes."]}}